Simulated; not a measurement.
{"formula": "Mg4Ir7Sb6", "space_group": "Im-3m", "property": "electric field gradients and quadrupole couplings", "method": {"name": "r²SCAN", "program": "dft", "known_error": "These runs use's own PAW data, which differ from the ground state's."}, "notes": ["The gradients are for atoms at rest. Vzz is the tensor's principal value of largest size. A coupling is the size of eQVzz/h, for the isotope's tabulated quadrupole moment Q (Stone, IAEA, INDC(NDS)-0833, 2021). A site's number counts its element's sites in the structure's order.", "Spin–orbit coupling is left out, which can move the gradients at and beside Ir and Sb. In our tests it moved some heavy elements' by next to nothing, and Bi's in Bi₂Se₃ by over half."], "caution": "Some of these results are doubtful; see the notes after them.", "values": {"sites": {"Mg": {"Vzz_1e21_V_per_m2": 3.12, "asymmetry": 0.0, "isotope": "25Mg", "quadrupole_coupling_size_MHz": 15.0, "highest_NQR_line_MHz": 4.5}, "Ir1": {"Vzz_1e21_V_per_m2": 0.0}, "Ir2": {"Vzz_1e21_V_per_m2": 6.98, "asymmetry": 0.0, "Vzz_axis": "along ⟨100⟩", "isotope": "191Ir", "quadrupole_coupling_size_MHz": 138, "highest_NQR_line_MHz": 68.9}, "Sb": {"Vzz_1e21_V_per_m2": -2.52, "asymmetry": 0.0, "isotope": "121Sb", "quadrupole_coupling_size_MHz": 33.1, "highest_NQR_line_MHz": 9.94}}}, "structure": {"cell": {"a": 8.523}, "sites": [["Mg", "8c", 0.25, 0.25, 0.25], ["Ir", "2a", 0, 0, 0], ["Ir", "12d", 0.25, 0, 0.5], ["Sb", "12e", 0.3132, 0, 0]], "relaxed_in": "r²SCAN", "starting_structure": "a guess, made by putting other elements into another crystal's structure, and relaxing or resizing it with learned potentials"}, "ground_state": {"method": "r²SCAN", "program": "dft", "energy_above_hull_meV_per_atom": 64, "magnetic_order": "none"}, "notes_on_the_results": {"notes": ["By Löwdin's projections in the DFT code, Ir2's d orbitals hold 8.35 electrons, and dxy + dx²−y² − (dxz + dyz)/2 − dz² is +0.24, with z along the axis of Vzz. These counts move charge from anions to cations, so they compare only between sites with like neighbours, and to about 0.03 electron. A positive imbalance makes Vzz more positive, but uneven p orbitals, which aren't counted, often outweigh it.", "The gradient at Ir2 is less sure than the known error says.", "At Mg and Sb, a coarser mesh of k-points may change the gradient by up to a quarter, or by 0.04 × 10²¹ V/m² where it is small."]}, "run_times": {"this_property": ["r²SCAN single point with electric field gradients (17 atoms, 9×9×9 k-mesh): 60 s on 4 vCPUs (Intel Xeon).", "r²SCAN single point with electric field gradients on a coarser k-mesh as a check (17 atoms, 7×7×7 k-mesh): 85 s on 4 vCPUs (Intel Xeon).", "r²SCAN single point (17 atoms, 7×7×7 k-mesh): 58 s on 4 vCPUs (Intel Xeon).", "Together these used 14 vCPU-minutes."]}}